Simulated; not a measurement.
{"formula": "Y3AlS6", "space_group": "Cmc2_1", "property": "electric field gradients and quadrupole couplings", "method": {"name": "r²SCAN", "program": "dft", "known_error": "In our tests on 74 crystals, 83 quadrupole couplings of various elements lay typically 10% from the measured ones, and within 25% four times in five, though small ones can be far off."}, "notes": ["The gradients are for atoms at rest. Vzz is the tensor's principal value of largest size. A coupling is the size of eQVzz/h, for the isotope's tabulated quadrupole moment Q (Stone, IAEA, INDC(NDS)-0833, 2021). A site's number counts its element's sites in the structure's order.", "The remaining notes are on the crystal's structure and ground state.", "The gap in r²SCAN is typically 20 to 30% too narrow, by our tests."], "caution": "Some of these results are doubtful; see the notes after them.", "structure": {"cell": {"a": 10.691, "b": 13.279, "c": 6.44}, "sites": [["Y", "4a", 0, 0.0988, 0], ["Y", "8b", 0.1846, 0.3997, 0.0864], ["Al", "4a", 0, 0.2995, 0.6271], ["S", "4a", 0, 0.2837, 0.2795], ["S", "4a", 0, 0.4575, 0.7654], ["S", "8b", 0.1627, 0.0296, 0.2924], ["S", "8b", 0.1635, 0.2333, 0.7988]], "relaxed_in": "r²SCAN", "starting_structure": "a calculated one from the Alexandria database"}, "values": {"sites": {"Y1": {"Vzz_1e21_V_per_m2": 3.87, "asymmetry": 0.71}, "Y2": {"Vzz_1e21_V_per_m2": -5.79, "asymmetry": 0.47}, "Al": {"Vzz_1e21_V_per_m2": -0.88, "asymmetry": 0.81, "Vzz_axis": "along c (towards a neighbouring S)", "isotope": "27Al", "quadrupole_coupling_size_MHz": 3.1, "highest_NQR_line_MHz": 0.847}, "S1": {"Vzz_1e21_V_per_m2": 6.81, "asymmetry": 0.16, "isotope": "33S", "quadrupole_coupling_size_MHz": 11.4, "highest_NQR_line_MHz": 5.74}, "S2": {"Vzz_1e21_V_per_m2": 2.06, "asymmetry": 0.41, "isotope": "33S", "quadrupole_coupling_size_MHz": 3.45, "highest_NQR_line_MHz": 1.77}, "S3": {"Vzz_1e21_V_per_m2": -1.3, "asymmetry": 0.97, "isotope": "33S", "quadrupole_coupling_size_MHz": 2.19, "highest_NQR_line_MHz": 1.26}, "S4": {"Vzz_1e21_V_per_m2": 3.85, "asymmetry": 0.83, "isotope": "33S", "quadrupole_coupling_size_MHz": 6.45, "highest_NQR_line_MHz": 3.57}}}, "ground_state": {"method": "r²SCAN", "program": "dft", "energy_above_hull_meV_per_atom": 0, "magnetic_order": "none"}, "notes_on_the_results": {"notes": ["By Löwdin's projections, Al's p orbital along the axis of Vzz holds 0.58 electrons, and the two across it 0.53 each on average. These counts move charge from anions to cations, so they compare only between sites with like neighbours, and to about 0.03 electron. In our tests an imbalance of under 0.2 electron followed the gradient poorly.", "Where the asymmetry is near 1, Vzz's sign and axis say little."]}, "run_times": {"this_property": ["r²SCAN single point with electric field gradients (20 atoms, 90 k-points): 28 s on 4 vCPUs (AMD EPYC).", "r²SCAN single point (20 atoms, 90 k-points): 59 s on 4 vCPUs (AMD EPYC).", "Together these used 5.8 vCPU-minutes."]}}